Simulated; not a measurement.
{"formula": "CaMgSiO4", "space_group": "Pnma", "property": "spin–orbit splittings at the band edges", "method": {"name": "r²SCAN with spin–orbit coupling", "program": "dft", "known_error": "In our tests on 11 semiconductors with no atom heavier than tellurium, r²SCAN's split-off energies were typically 5% under the measured ones (in Carrier and Wei, arXiv:cond-mat/0403409), while its gaps are usually too narrow, and its spin splittings have had only one test against measurement (Sakano et al., arXiv:1205.3005)."}, "notes": ["The bands, and so the gap, were made self-consistent with spin–orbit coupling, with no atom moved.", "The crystal has an inversion, which with time reversal keeps every level twofold, so no band's spins are split.", "The remaining notes are on the crystal's structure and ground state.", "The gap in r²SCAN is typically 20 to 30% too narrow, by our tests."], "caution": "The crystal's structure or ground state is in some doubt; see the notes after the results.", "structure": {"cell": {"a": 11.092, "b": 6.366, "c": 4.815}, "sites": [["Ca", "4c", 0.2236, 0.25, 0.4777], ["Mg", "4a", 0, 0, 0], ["Si", "4c", 0.4193, 0.25, 0.9109], ["O", "4c", 0.0518, 0.25, 0.7477], ["O", "4c", 0.4232, 0.25, 0.2469], ["O", "8d", 0.1469, 0.5448, 0.2723]], "relaxed_in": "r²SCAN", "starting_structure": "a measured one from the Crystallography Open Database"}, "values": {"r²SCAN_gap_without_the_coupling_eV": 5.46, "r²SCAN_gap_with_the_coupling_eV": 5.46, "valence_top_at": "Γ", "conduction_bottom_at": "Γ", "valence_spin_splitting_meV": 0, "valence_spin_splitting_coefficient_α_eV_Å": 0, "conduction_spin_splitting_meV": 0, "conduction_spin_splitting_coefficient_α_eV_Å": 0}, "ground_state": {"method": "r²SCAN", "program": "dft", "energy_above_hull_meV_per_atom": 0, "magnetic_order": "none"}, "notes_on_the_results": {"notes": ["Without the coupling, neither edge is a threefold level that lies clear of the other bands, so no split-off energy is given.", "The remaining notes are on the crystal's structure and ground state.", "Learned potentials relaxed some other structures of this formula and put them higher, and DFT didn't calculate them, so one may still be lower."]}, "run_times": {"this_property": ["r²SCAN+SOC single point with band energies (28 atoms, 24 k-points, with a search for the band edges): 12 min on 16 vCPUs (Intel Xeon)."]}}